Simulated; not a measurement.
{"step": "CCCHCO* → CHCC* + CO*", "face": "Co(0001)", "about": "Part of a network of reactions for the thermal atomic layer deposition of Co on itself. The slab was cut from the crystal at rev-vdW-DF2's lattice (a = 2.478, c = 4.003 Å), and is 6.0 Å thick, with its lowest 50% of atoms held. It's a magnet in rev-vdW-DF2, with up to 1.7 μB on an atom, and the learned potentials that proposed its structures take no spin. In rev-vdW-DF2's tests of this slab with Cl, CO and an adatom, a finer k-mesh than the energies' moved an energy of adsorption by up to 0.02 eV (1.2%), a wider cell (where the site was the same) by 0.01 eV (0.7%), and more held layers by 0.02 eV (0.9%), where the percentages are of those energies' mean size. r²SCAN+rVV10 makes the clean slab a stronger magnet than rev-vdW-DF2 does (1.80 μB an atom against 1.67), and can stand apart on it: counted from CH₄ and H₂, it puts a C atom 0.67 eV higher, against at most 0.13 on the pure metals without spin.", "method": "Plane-wave PAW DFT in our DFT code. rev-vdW-DF2 made the structures and vibrations, from starts that learned potentials proposed, and r²SCAN+rVV10, optB88-vdW and RPBE are single points on those structures. optB88-vdW is close kin to rev-vdW-DF2, so their agreement shows little, and RPBE has no dispersion, so it binds large fragments too weakly. A star marks what is adsorbed. Each fragment is alone in its cell on a clean face, where a film that grows is crowded and rough. Energies are electronic, with no zero-point energy unless they say so. The slab is Co64, with its lowest 32 atoms held, in a cell of 0.85 nm² by 22.5 Å, with a dipole correction. Its k-mesh is 2×2 shifted for structures and 3×3 shifted for energies, which are extrapolated from a Gaussian smearing of 0.2 eV. Each energy had a search for lower electronic states. rev-vdW-DF2's also tested for a magnet, and the other methods have spin only where it found one. Wavenumbers are with the slab held still, so by the reduced mass the stretch of a bond to one of its atoms is too low, by up to about half where that atom is much the lighter. Reactants and products are each at their lowest found, and apart, from runs that aren't among those timed here. Atoms count as bonded within 1.22 times the sum of their covalent radii plus 0.1 Å, and hollows of different stacking aren't told apart.", "search": "The learned potential PET-MAD began 18 scans and 40 guesses with the bonds half made, and refined the lowest, which it also tried at 24 other places. Another learned potential climbed from 32 copies of the lowest tops. DFT tried 2 of the lowest paths, and a lower one may exist. Moves between sites and conformers are taken to be faster than the step. One calculator jumped between all these structures, which is the likely cause of any warning on its trajectory's energy.", "known_errors": ["Against 15 barriers of small molecules on Ru, Rh, Ir and NiAl, derived from measurements (three are those of functionals that match molecular beams, one of them RPBE), the mean absolute error was 0.41 eV (46% of the mean size) in rev-vdW-DF2, 0.50 (55%) in r²SCAN+rVV10, 0.35 (39%) in optB88-vdW and 0.16 (18%) in RPBE. On average rev-vdW-DF2 put the 7 from the gas 0.56 eV (77%) too low, the 5 splittings on the surface 0.29 eV (31%) too low and the 3 recombinations 0.28 eV (22%) too high. In rev-vdW-DF2, 29 differences between them of over 0.2 eV (0.87 on average) were 58% off, and 86% had the right sign. So rev-vdW-DF2 missed our pass mark (0.2 eV and 25%, with differences under 50% off and 85% right in sign). RPBE met it. Trends between faces are barely tested. No measured case had a halogen, a precursor or a large ligand, or was on Mo or a silicide.", "A random 162 steps were searched again on PET-MAD alone, about three times as hard and from another seed. In rev-vdW-DF2 its top was over 0.1 eV lower (about 14% of a typical barrier) in 24, and that much higher in 11. Only 10 of the lower ones were converged saddles that lead to the products, and those were at most 0.5 eV lower.", "As a test of the program alone, VASP made r²SCAN+rVV10 single points on the same structures for 1099 steps of smaller fragments without spin. Its barriers differed from our DFT code's by a mean 0.004 eV (0.6% of their mean size), and by at most 0.03."], "outcome": "The top is a saddle that was converged on DFT's forces, with a negative curvature along its mode. DFT relaxations from its two sides gave the structures before and after it. Those could stop at 0.05 eV/Å, so either may be a shelf and no true minimum.", "top_above_the_reactants_eV": {"rev-vdW-DF2": 0.53, "r²SCAN+rVV10": 0.49, "optB88-vdW": 0.53, "RPBE": 0.32, "range": "0.21 eV, 45% of their mean size (0.04 eV without RPBE)"}, "reaction_energy_eV": {"rev-vdW-DF2": -0.33, "r²SCAN+rVV10": -0.25, "optB88-vdW": -0.3, "RPBE": -0.38, "range": "0.13 eV, 41% of their mean size (0.08 eV without RPBE)", "signs": "agree"}, "rates": {"about": "By transition-state theory, at kT/h over the highest in free energy of the top and the two sides, with no tunnelling, diffusion or count of equivalent paths. Where two fragments meet, a constant is per site, and is to be multiplied by both coverages. The adsorbate's atoms vibrate harmonically on a rigid slab, with imaginary modes and those under 50 cm⁻¹ raised to that, which understates the entropy of what is loosely bound.", "°C": [200, 300, 400], "forward": {"rev-vdW-DF2_zero_point_change_to_the_top_eV": -0.05, "rev-vdW-DF2_prefactor_over_the_top_at_300_°C_per_s": "2.6e+13", "log10_rate_constant_per_s": {"rev-vdW-DF2": [8.2, 9.2, 9.9], "r²SCAN+rVV10": [8.7, 9.6, 10.2], "optB88-vdW": [8.2, 9.2, 9.9], "RPBE": [10.5, 11.0, 11.5], "range": [2.3, 1.8, 1.6], "range_without_RPBE": [0.5, 0.4, 0.3]}}, "backward": {"rev-vdW-DF2_zero_point_change_to_the_top_eV": 0.04, "rev-vdW-DF2_prefactor_over_the_top_at_300_°C_per_s": "2.8e+12", "log10_rate_constant_per_s": {"rev-vdW-DF2": [2.8, 4.5, 5.6], "r²SCAN+rVV10": [4.1, 5.6, 6.5], "optB88-vdW": [3.1, 4.7, 5.8], "RPBE": [4.5, 5.9, 6.8], "range": [1.7, 1.4, 1.2], "range_without_RPBE": [1.3, 1.1, 0.9]}}}, "in_rev-vdW-DF2": {"apart": {"CCCHCO*": "C to 3 Co (×3); C to 1 Co; O to 1 Co", "CHCC*": "C to 3 Co (×3)", "CO*": "C to 3 Co"}, "along_the_path": {"before": {"eV_against_the_top_on_the_structures_mesh": 0.0, "parting_C3–C5_Å": 1.58, "bonded": "C to 3 Co (×2); C to 2 Co; C to 1 Co"}, "top": {"eV_against_the_top_on_the_structures_mesh": 0.0, "parting_C3–C5_Å": 1.68, "bonded": "C to 3 Co (×2); C to 2 Co; C to 1 Co"}, "after": {"eV_against_the_top_on_the_structures_mesh": -0.93, "parting_C3–C5_Å": 2.78, "bonded": "C to 3 Co (×2); C to 2 Co (×2)"}}, "at_the_top": {"bonds_to_the_slab_Å": {"C1–Co(s)": [1.88, 1.96, 1.97], "C2–Co(s)": [2.0, 2.1, 2.27], "C3–Co(s)": [2.05, 2.12], "C5–Co(s)": [1.78]}, "own_bonds_Å": {"C1–C2": 1.35, "C2–C3": 1.42, "C3–H4": 1.1, "C3–C5": 1.68, "C5–O6": 1.19}, "bader_charge_e": -1.13, "bader_charges_e": {"C1": -0.42, "C2": -0.39, "C3": -0.17, "H4": 0.1, "C5": 0.83, "O6": -1.07}, "work_function_eV": {"clean": 5.21, "with_it": 5.32}, "d_band_centre_of_the_bonded_atoms_when_clean_eV": -1.39, "moment_of_the_cell_μB": {"clean": 106.89, "with_it": 104.31}, "largest_move_of_a_slab_atom_Å": 0.25, "wavenumbers_cm-1": "228i 54 129 253 294 337 360 388 418 457 494 575 808 914 1111 1508 1785 3022", "structure_Å": "C1 0.00 0.00 1.27; C2 1.28 0.39 1.47; C3 2.66 0.39 1.80; H4 3.10 1.00 2.60; C5 3.31 -1.15 1.93; O6 3.35 -1.79 2.92; Co(s) -1.35 -0.68 0.14; Co(s) -0.08 1.54 0.06; Co(s) 1.14 -0.78 -0.14; Co(s) 2.41 1.46 0.07; Co(s) 3.64 -0.67 0.24"}}, "doubts": ["Some of these results are doubtful; see the notes after them."], "notes_on_the_results": {"doubts": ["CCCHCO* changes the cell's moment by -2.9 μB in rev-vdW-DF2, but by -0.8 in r²SCAN+rVV10, so their magnetic states may differ."]}, "run_times": ["a search for a fragment's poses with the learned potential PET-MAD (70 atoms): 420 s on 16 vCPUs (AMD EPYC).", "a search for a step's saddles with the learned potential PET-MAD (70 atoms): 1,327 s on 16 vCPUs (AMD EPYC).", "rev-vdW-DF2 search for a saddle and its ends in our DFT code, with the learned potential PET-MAD choosing the steps, 2 runs (70 atoms): 1,644 to 2,627 s each on 16 vCPUs (Intel Xeon).", "rev-vdW-DF2 relaxation of a slab in our DFT code (64 atoms): 82 s on 16 vCPUs (Intel Xeon).", "rev-vdW-DF2 single point on a slab in our DFT code, with a search for lower electronic states, 3 runs (64 to 70 atoms): 138 to 294 s each on 16 vCPUs (AMD EPYC, Intel Xeon).", "r²SCAN+rVV10 single point on a slab in our DFT code, with a search for lower electronic states, 2 runs (64 to 70 atoms): 241 to 271 s each on 16 vCPUs (AMD EPYC).", "optB88-vdW single point on a slab in our DFT code, with a search for lower electronic states, 2 runs (64 to 70 atoms): 151 to 277 s each on 16 vCPUs (AMD EPYC, Intel Xeon).", "RPBE single point on a slab in our DFT code, with a search for lower electronic states, 2 runs (64 to 70 atoms): 124 to 138 s each on 16 vCPUs (AMD EPYC).", "searches for saddles and their ends with a learned potential, and not DFT (70 atoms): 23 s on one shared H100.", "rev-vdW-DF2 force constants of an adsorbate by finite differences in our DFT code (70 atoms): 958 s on 16 vCPUs (AMD EPYC)."]}